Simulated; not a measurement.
{"capacitor": "A film of polar (Pca2₁) Hf₀.₅Zr₀.₅O₂ (001), 8 cation planes thick, at the polar bulk's lattice, between ZrN(001) electrodes", "model": "It's a periodic stack at 0 K, which starts as one domain with abrupt, coherent interfaces, though the search may move their outermost anions. One slab of the electrode joins the film's top to the next image's bottom, which shorts the capacitor. The cell's area is 52.8 Å², each plane has 4 of the film's cations, and the electrodes are strained onto it. The alloy is one ordered arrangement, with the same composition in every layer, so its gap can differ from a random alloy's. Unless a change is named, the film starts stoichiometric, with each face ending in half of a plane of O, one for each outermost cation. Polarisation is counted from the cubic fluorite's, with every O kept between its two planes of cations.", "method": "Plane-wave PAW DFT in VASP 6.6.1 at 520 eV, with 4 irreducible k-points, Gaussian smearing of 0.15 eV and no spin. For each face the learned potential PET-MAD proposed structures, from a basin-hopping search of the registry and the outermost atoms' places, at one orientation of the electrode. Where it found several low ones, they were ranked by three DFT steps each, in a film of 6 cation planes whose middle was held as in the bulk. The whole stack's atoms and its third cell vector were then relaxed in r²SCAN+rVV10, with PET-MAD proposing the steps. Every other method is a single point on that structure. A barrier is the distance from the Fermi level to the film's band edge, extrapolated to its outermost cations along the straight line of the electrostatic potential at its middle's atoms, whose slope is the field. In a polar (001) fluorite that line is fitted with a tail from each face, which falls to 31% a plane, so its field is the one that the middle would have without the faces' distortions. r²SCAN+rVV10's edges are those of a crystal that repeats the film's middle, on a Γ-centred mesh and without spin–orbit coupling. Each other method's edges are those, moved by its difference from r²SCAN+rVV10 in the bulk. r²SCAN+rVV10, PBEsol, LDA and RPBE, whose gaps are too small, are each self-consistent in the whole stack, as is TASK, whose gap is wider. The values with HSE06's edges keep r²SCAN+rVV10's potential and Fermi level in the stack. The polarisation is the Berry phase of the crystal that repeats the middle, and the displacement field adds the electrons' response to the film's field, by PBEsol's optical permittivity. A layer's offset is null where it lacks a fifth or more of the bulk's anions. A contact is a pair within 1.2 times the sum of its covalent radii, and isn't a bond where anions lie between two metals.", "known_errors": "These ideal interfaces miss our marks against measured ones, which are rough, oxidised and full of defects. Our 52 barriers with HSE06's edges are a mean of 0.6 eV (28%) off, counting three that we couldn't calculate as wholly wrong, and their changes between electrodes 0.47 eV (94%), with 71% of signs right. In GaN the Fermi level always came out too near the valence band, by up to 1.2 eV. In our own tests, HSE06 in the whole stack differed from its edges alone by a mean of 0.15 eV, and by up to 0.7 (25%). An electrode twice as thick moved two stacks' barriers by up to 0.07 eV (3%), and Quantum ESPRESSO matched VASP's PBEsol barriers to a mean of 0.01 eV (under 1%). The barriers' changes on switching also miss our mark. Eight are a mean of 0.7 eV (130%) from measured ones, which is worse than guessing no change. SrRuO₃'s screening length on BaTiO₃ is 2.1 and 3.4 times two measured ones. An electrode twice as thick moved two stacks' changes by 0.05 eV (14 and 10%). Faces of nearly the same energy can have very different barriers, and the search can miss a lower one. Between HfO₂, Hf₀.₅Zr₀.₅O₂ and ZrO₂ on one electrode, beyond the usual shift between those films, 30% of the barriers differed by over 0.25 eV (14% of their mean), and the worst by 2.5 eV, which can reverse the change on switching. So such a difference may come from the face that was found, and not from the film or electrode.", "numerical_checks": "The relaxation took 17 DFT points, and left a largest force of 0.029 eV/Å. With the faces' tails fitted, r²SCAN+rVV10's voltage across the film, as the top's barrier less the bottom's, is -0.00 V, where a plain line gives 0.09. A single point with spin gave no converged result. A finer k-mesh moves PBEsol's barriers by up to 0.040 eV (1.0% of its gap), and the voltage across the film from -0.048 to -0.019 V (by 60%).", "the_film's_bulk": {"lattice": "stress-free", "atoms_in_its_cell": 12, "that_cell's_r²SCAN+rVV10_edges_A": [5.245, 5.035, 5.057], "angles_deg": [90.0, 90.0, 90.0], "gaps_eV": {"r²SCAN+rVV10": 4.59, "PBEsol": 4.03, "LDA": 3.97, "RPBE": 4.14, "TASK": 5.33, "HSE06": 5.75}, "the_polar_phase's_r²SCAN+rVV10_polarisation_across_the_film_uC_per_cm2": 54.7, "its_PBEsol_optical_permittivity": 5.22}, "the_electrodes": {"crystal": "rock-salt ZrN", "face": "ZrN(001)", "r²SCAN+rVV10_bulk_a_b_c_A": [4.577, 4.577, 4.577], "principal_strains_to_fit_the_film_percent": [2.5, -1.6], "atomic_planes": 5, "atoms_in_its_first_plane": {"Zr": 5, "N": 5}}, "on_switching": {"about": "The downward state is the upward one inverted. Each polarity has its own lowest interfaces, so these include any change in their bonding or registry, which a real electrode may not follow. The effective screening length is ε₀ times the barrier's change over the displacement field's, and is negative where that bonding outweighs the imperfect screening.", "either_electrode": {"electron_barrier_with_the_polarisation_pointing_away_less_towards_it_eV": {"r²SCAN+rVV10": 0.0, "PBEsol": 0.05, "LDA": 0.03, "RPBE": 0.03, "TASK": 0.01, "the_methods_agree_in_sign": "too close to tell", "PBEsol_on_a_finer_k-mesh": 0.02}, "r²SCAN+rVV10_effective_screening_length_A": 0.0}}, "polarised_upwards": {"outcome": "It stays polar, with 99% of the bulk's polarisation across its middle.", "between_the_outermost_cation_planes_A": 17.87, "barriers_at_the_bottom_and_top_eV": {"HSE06's edges on r²SCAN+rVV10's line-up": {"for_electrons": [1.56, 1.56], "for_holes": [4.21, 4.21]}, "r²SCAN+rVV10": {"for_electrons": [1.14, 1.14], "for_holes": [3.47, 3.47]}, "PBEsol": {"for_electrons": [1.06, 1.01], "for_holes": [2.99, 3.03]}, "LDA": {"for_electrons": [1.01, 0.98], "for_holes": [2.98, 3.01]}, "RPBE": {"for_electrons": [1.07, 1.04], "for_holes": [3.08, 3.11]}, "TASK": {"for_electrons": [1.32, 1.31], "for_holes": [4.02, 4.03]}, "PBEsol_on_a_finer_k-mesh": {"for_electrons": [1.02, 1.0], "for_holes": [3.03, 3.04]}}, "upward_field_in_the_film_MV_per_cm": {"r²SCAN+rVV10": 0.0, "PBEsol": -0.3, "LDA": -0.1, "RPBE": -0.2, "TASK": -0.1}, "r²SCAN+rVV10_in_the_middle": {"upward_polarisation_of_its_structure_at_no_field_uC_per_cm2": 53.9, "upward_displacement_field_uC_per_cm2": 53.9, "strain_across_the_film_percent": 0.1}, "r²SCAN+rVV10_cation_planes_from_the_bottom": {"height_A": [0.0, 2.67, 5.21, 7.74, 10.27, 12.8, 15.35, 17.87], "cations'_offset_above_their_layer's_anions_A": [null, 0.35, 0.28, 0.29, 0.29, 0.28, 0.28, null], "that_offset_in_the_bulk_A": [0.29, 0.29, 0.29, 0.29, 0.29, 0.29, 0.29, 0.29], "states_at_the_Fermi_level_per_eV_and_cation": [0.025, 0.001, 9.1e-05, 2.2e-05, 0.00011, 0.0014, 0.021, 0.11], "nearest_phase_of_each_pair_of_neighbouring_layers": ["polar upwards, but distorted", "polar upwards", "polar upwards", "polar upwards", "polar upwards", "polar upwards", "polar upwards"], "cations'_mean_Bader_charge_e": [2.61, 2.66, 2.67, 2.67, 2.67, 2.67, 2.66, 2.38]}, "r²SCAN+rVV10_interfaces": {"bottom": {"outermost_cations_to_the_electrode's_first_plane_A": 3.03, "that_plane's_buckling_A": 0.13, "outermost_non-metals'_heights_beyond_those_cations_A": {"O": [0.91, 0.94, 0.95, 1.0]}, "contacts_from_the_film_to_the_electrode": [{"pair": "O–Zr", "per_nm2": 9.5, "shortest_and_mean_A": [2.1, 2.13]}, {"pair": "Zr–N", "per_nm2": 1.9, "shortest_and_mean_A": [2.63, 2.63]}, {"pair": "Hf–N", "per_nm2": 1.9, "shortest_and_mean_A": [2.67, 2.67]}, {"pair": "Zr–Zr", "per_nm2": 11.4, "shortest_and_mean_A": [3.35, 3.54]}, {"pair": "Hf–Zr", "per_nm2": 9.5, "shortest_and_mean_A": [3.44, 3.61]}], "the_film_is_reconstructed_here": "Its atoms under the outermost cations lie up to 1.8 Å from the bulk's sites.", "Bader_charge_of_the_electrode's_nearer_half_e_per_nm2": 2.57, "outermost_non-metals'_mean_Bader_charges_e": {"O": -1.34}, "search": "PET-MAD relaxed 192 structures, and DFT tried 4. In J/m² over the chosen one they had 0.00, 0.01, 0.04, 0.20 in r²SCAN+rVV10, roughly, and 0.00, 0.01, 0.03, 0.20 on PET-MAD."}, "top": {"outermost_cations_to_the_electrode's_first_plane_A": 2.54, "that_plane's_buckling_A": 0.4, "outermost_non-metals'_heights_beyond_those_cations_A": {"O": [0.44, 0.49, 0.51, 0.53]}, "contacts_from_the_film_to_the_electrode": [{"pair": "O–Zr", "per_nm2": 7.6, "shortest_and_mean_A": [2.13, 2.15]}, {"pair": "Hf–N", "per_nm2": 3.8, "shortest_and_mean_A": [2.33, 2.36]}, {"pair": "Zr–N", "per_nm2": 3.8, "shortest_and_mean_A": [2.34, 2.5]}, {"pair": "Zr–Zr", "per_nm2": 15.1, "shortest_and_mean_A": [3.17, 3.52]}, {"pair": "Hf–Zr", "per_nm2": 15.1, "shortest_and_mean_A": [3.22, 3.51]}], "Bader_charge_of_the_electrode's_nearer_half_e_per_nm2": -0.03, "outermost_non-metals'_mean_Bader_charges_e": {"O": -1.37}, "search": "PET-MAD relaxed 192 structures, and DFT tried 4. In J/m² over the chosen one they had 0.07, 0.24, 0.00, 0.06 in r²SCAN+rVV10, roughly, and -0.11, -0.02, 0.00, 0.06 on PET-MAD."}}, "r²SCAN+rVV10_structure": {"formula": "O64Zr41Hf16N25", "cell_A": [[5.247, 5.035, 0.0], [-5.244, 5.035, 0.0], [0.247, 0.409, 32.63]], "only_these_atoms_are_printed": "those from 0.7 Å inside the outermost cations' planes to 3.7 Å outside", "atoms_x_y_z_A": "Zr 1.65 5.65 -3.08; N -1.54 1.60 -3.07; Zr 4.77 4.61 -3.06; N -3.69 5.64 -3.06; Zr -1.55 6.63 -3.04; Zr -2.62 3.63 -3.02; N 0.57 7.64 -3.02; Zr 0.49 2.60 -3.00; N -0.49 4.67 -2.98; N 2.62 3.57 -2.95; O 4.42 4.41 -1.00; O -2.27 3.71 -0.95; O 1.60 5.47 -0.94; O 0.59 3.02 -0.91; O -1.65 6.55 -0.86; Zr 2.58 3.25 -0.34; Hf -0.41 4.88 -0.32; Zr 2.09 7.24 0.05; Hf -0.04 0.12 0.61; Zr -3.01 5.77 17.78; Hf -0.71 2.13 17.86; Hf 0.44 7.79 17.91; Zr 2.66 4.43 17.95; O 4.94 5.09 18.32; O 1.81 6.26 18.37; O -1.32 6.80 18.39; O 1.18 2.73 18.41; N -1.20 2.09 20.14; N 2.90 4.07 20.25; N 0.72 8.06 20.28; N -3.37 5.99 20.42; Zr 4.99 5.08 20.47; Zr -2.34 3.99 20.48; Zr -1.30 7.01 20.50; Zr 0.86 3.06 20.51; Zr 1.79 6.06 20.52; N -0.23 5.03 20.53"}}, "run_times": ["r²SCAN+rVV10 relaxation of the film's bulk crystal in VASP (12 atoms): 974 s on 32 vCPUs (AMD EPYC).", "r²SCAN+rVV10, PBEsol, LDA, RPBE, TASK band edges of the film's bulk crystal in VASP (12 atoms): 110 s on 32 vCPUs (AMD EPYC).", "HSE06 band edges of the film's bulk crystal in VASP (12 atoms): 2,856 s on 32 vCPUs (AMD EPYC).", "r²SCAN+rVV10 Berry phases and PBEsol optical permittivity of the film's bulk crystal in VASP (12 atoms): 1,084 s on 32 vCPUs (AMD EPYC).", "r²SCAN+rVV10 relaxation of an electrode's bulk crystal in VASP (8 atoms): 993 s on 16 vCPUs (AMD EPYC).", "search for an interface's structure with the learned potential PET-MAD, 2 runs (98 atoms): 431 to 544 s each on 32 vCPUs (AMD EPYC, Intel Xeon).", "first relaxation of a capacitor with the learned potential PET-MAD, 8 runs (122 to 146 atoms): 14 to 28 s each on 8 vCPUs (AMD EPYC, Intel Xeon).", "r²SCAN+rVV10 relaxation of a capacitor in VASP, with steps from PET-MAD, 9 runs (122 to 146 atoms): 2,186 to 11,918 s each on 32 vCPUs (AMD EPYC, Intel Xeon).", "r²SCAN+rVV10 single point of a capacitor in VASP, with Bader charges by critic2 (146 atoms): 1,662 s on 32 vCPUs (Intel Xeon).", "PBEsol, LDA, RPBE single points of a capacitor in VASP (146 atoms): 1,818 s on 32 vCPUs (AMD EPYC).", "PBEsol single point of a capacitor in VASP (146 atoms): 1,360 s on 32 vCPUs (Intel Xeon).", "r²SCAN+rVV10 single point of a capacitor with spin in VASP, with no result: 19,628 s on 32 vCPUs (AMD EPYC).", "TASK single point of a capacitor in VASP (146 atoms): 1,342 s on 32 vCPUs (Intel Xeon).", "r²SCAN+rVV10 band edges and Berry phase of a crystal that repeats the film's middle in VASP (12 atoms): 89 s on 32 vCPUs (AMD EPYC)."]}